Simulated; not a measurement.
{"formula": "Ag2CuFeO4", "space_group": "P2/m", "property": "dielectric response", "method": {"name": "r²SCAN+U (U = 2.5 eV on Fe) finite displacements for the vibrations and the Born charges, by forces and Berry phases, and HSE06 perturbation theory for the electronic permittivity, at 0 K, in its magnetic order and averaged over that order's domains", "program": "dft", "known_error": "In our tests of this method on magnetic insulators in which HSE06 gave a value, most of them with a U, the electronic permittivity was typically 5% from the measured one (12 crystals, whose mean errors reached 10%), and the static one typically 7% (15, many measured at room temperature, whose mean errors reached 21%)."}, "notes": ["Perturbation theory here doesn't take r²SCAN with spin, so the electronic permittivity is HSE06's, on the same structure.", "The indices and the reflectance, at normal incidence, hold well below the gap and above the vibrations, and the polarisability is by Clausius and Mossotti's relation. A single permittivity is a mean over directions, and the single index and the reflectance follow from the mean electronic permittivity. The principal indices are listed lowest first, and the birefringence is their spread.", "Tensors have x along a and y in the plane of a and b, and a Born tensor is that of the atom at its site's listed position, with a row for each direction of the field. An element's sites are numbered in the structure's order.", "The listed frequencies are harmonic, at Γ and transverse, with each degenerate set given once. Stability away from Γ wasn't calculated.", "The remaining notes are on the crystal's structure and ground state.", "r²SCAN binds monovalent Cu in oxides too weakly against divalent Cu and the metal, by about 0.1 eV for each Cu atom in our test against measurement. So it makes Cu₂O unstable against CuO and Cu, though the real one is stable.", "r²SCAN+U can choose the wrong magnetic order, or give one to a crystal that really has none."], "caution": "Some of these results are doubtful; see the notes after them.", "values": {"static_permittivity": 13.5, "electronic_permittivity": 8.41, "ionic_permittivity": 5.13, "refractive_index": 2.9, "principal_refractive_indices": [2.673, 2.969, 3.044], "birefringence": 0.371, "reflectance_below_the_gap": 0.237, "electronic_polarisability_Å3_per_formula_unit": 16.4, "static_permittivity_tensor": [[16.2, 0, -0.46], [0, 15.5, 0], [-0.46, 0, 8.89]], "electronic_permittivity_tensor": [[8.82, 0, -0.06], [0, 9.27, 0], [-0.06, 0, 7.15]], "born_charges_e": [{"site": "Ag1", "mean": 1.08, "tensor": [[0.73, 0, -0.05], [0, 0.74, 0], [-0.33, 0, 1.79]]}, {"site": "Ag2", "mean": 1.05, "tensor": [[0.69, 0, 0.09], [0, 0.61, 0], [0.31, 0, 1.87]]}, {"site": "Cu", "mean": 2.15, "tensor": [[2.52, 0, 0.25], [0, 3.34, 0], [0.06, 0, 0.59]]}, {"site": "Fe", "mean": 3.75, "tensor": [[5.27, 0, -0.53], [0, 4.05, 0], [-0.41, 0, 1.94]]}, {"site": "O1", "mean": -1.88, "tensor": [[-2.03, 0, -0.06], [0, -2.28, 0], [0.27, 0, -1.34]]}, {"site": "O2", "mean": -2.14, "tensor": [[-2.57, 0, 0.18], [0, -2.09, 0], [-0.08, 0, -1.75]]}], "infrared_active_frequencies_cm-1": [82, 86, 88, 114, 133, 181, 196, 283, 332, 387, 389, 430, 447, 540, 584], "permittivity_that_each_adds": [0.02, 0.04, 0.03, 0.01, 0.13, 0.22, 0.14, 0.01, 0.44, 1.85, 1.69, 0.1, 0.0, 0.41, 0.02], "other_optical_frequencies_cm-1": [331, 355, 358, 432, 525, 613], "highest_polar_longitudinal_frequency_cm-1": 594}, "structure": {"cell": {"a": 5.185, "b": 3.009, "c": 6.427, "beta": 105.42}, "sites": [["Ag", "1a", 0, 0, 0], ["Ag", "1e", 0.5, 0.5, 0], ["Cu", "1f", 0, 0.5, 0.5], ["Fe", "1g", 0.5, 0, 0.5], ["O", "2m", 0.1076, 0, 0.335], ["O", "2n", 0.3858, 0.5, 0.6654]], "relaxed_in": "r²SCAN+U (U = 2.5 eV on Fe)", "starting_structure": "a calculated one, made by putting other elements into a structure from the Materials Project or the Crystallography Open Database and relaxing it with the learned potential PET-OMat"}, "ground_state": {"method": "r²SCAN+U", "program": "dft", "energy_above_hull_meV_per_atom": 8, "magnetic_order": "antiferromagnetic"}, "notes_on_the_results": {"notes": ["Of the 5.13 that the ions add to the mean permittivity, 1.85 comes from the vibration at 387 cm⁻¹ (kinetic energy 68% O and 27% Cu), 1.69 from that at 389 cm⁻¹ (72% O, 15% Fe and 13% Cu) and 0.44 from that at 332 cm⁻¹ (56% Fe and 31% Cu). The lowest vibration that adds 0.1 or more is at 133 cm⁻¹ (79% Ag), and adds 0.13. The polar vibrations' mean frequency, weighted by what each adds and taken over inverse squares, is 325 cm⁻¹. That leaves out those under 133 cm⁻¹, which together add only 0.10.", "The lowest optical vibration's kinetic energy is 97% Ag, and the highest one's 100% O.", "Where the gap without exact exchange is narrow or closed, as it is here, HSE06's electronic permittivity can be far off.", "Whether it has a gap depends on its magnetic state, since it is a metal in at least one other that was tried.", "The structure's symmetry forbids piezoelectricity.", "A comparison in PBEsol, with a U of 7 eV on Cu and 3.5 eV on Fe, on the crystal relaxed again, gave no result. In PBEsol+U the crystal has no gap, so it screens a steady field completely. That relaxation, and any run in PBEsol with phonons or Berry phases, count in this record's times, but not in its values.", "The remaining notes are on the crystal's structure and ground state.", "In its magnetic order, a distortion shifts atoms by up to 0.01 Å, which is averaged out in the structure that is given.", "The crystal has moments on Cu, which has no U, and in our tests on such compounds the gap in r²SCAN+U was typically a third of HSE06's."]}, "run_times": {"this_property": ["r²SCAN+U finite-difference Γ-point phonons with their ground state (32 atoms, 108 k-points, spin-polarised): 1.7 h on 16 vCPUs (AMD EPYC).", "r²SCAN+U single point with Berry-phase polarisation, 49 runs (32 atoms, 168 k-points, spin-polarised): 98 s to 4.2 min each on 16 vCPUs, summing to 2.5 h.", "HSE06 single point, with its SCF unconverged (32 atoms, 24 k-points, spin-polarised): 5.4 min on 16 vCPUs (AMD EPYC).", "HSE06 single point (32 atoms, 24 k-points, spin-polarised): 31 min on 16 vCPUs (AMD EPYC).", "HSE06 DFPT permittivity and Born charges with their ground state (32 atoms, 24 k-points, further k-points of its own for the field's response, spin-polarised): 38 min on 32 vCPUs (AMD EPYC).", "PBEsol+U single point, 7 runs (32 atoms, spin-polarised): from 18 s (24 k-points) to 2.0 min (252 k-points) on 16 vCPUs (AMD EPYC), summing to 4.9 min.", "PBEsol+U search for the lowest filling of the orbitals (32 atoms, 8 k-points, spin-polarised, light settings): 50 s on 4 vCPUs (AMD EPYC).", "PBEsol+U relaxation, 2 runs (32 atoms, spin-polarised): 72 s (120 k-points, 2 steps) and 2.9 min (108 k-points, 13 steps) on 16 vCPUs (AMD EPYC).", "PBEsol+U single point with band energies (32 atoms, 252 k-points, bands at 319 k-points, spin-polarised): 3.5 min on 16 vCPUs (AMD EPYC).", "Together these used 100 vCPU-hours."]}}